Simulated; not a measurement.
{"formula": "Th4AsSe2S", "space_group": "P2/m", "property": "relaxed structure and formation energy", "method": {"name": "r²SCAN+rVV10", "program": "our DFT code"}, "notes": ["A learned potential took the relaxation's first steps, and DFT finished it. No distortion of lower symmetry was looked for, except any that an order of spins or orbitals brings, so the crystal may be unstable against one.", "The values with spin–orbit coupling rest on a further run, with no atom moved. All the others leave it out. In our tests on ThN and ThTe, the coupling raised the formation energy by 0.01 eV per atom in our DFT code, but by 0.06 and 0.03 in VASP.", "The hull is built from a list of measured and predicted phases of these elements, in the same method. Most of those were relaxed by a learned potential and then loosely by DFT, which in a few left the potential's cell as it was.", "In our tests the cohesive energies of Th to Cm missed by up to 1 eV per atom.", "The states at the Fermi level are averaged over about 0.1 eV.", "A label such as Th1 counts that element's sites, in the structure's order.", "The formation energy is relative to fcc Th, grey As, trigonal Se and orthorhombic S₈.", "Our list of phases has no other structure of this formula, so none was compared.", "Thorium has no stable isotope, so this crystal is radioactive."], "structure": {"cell": {"a": 7.189, "b": 4.162, "c": 7.243, "beta": 109.42}, "sites": [["Th", "2m", 0.2616, 0, 0.7644], ["Th", "2n", 0.2541, 0.5, 0.24], ["As", "1a", 0, 0, 0], ["Se", "1f", 0, 0.5, 0.5], ["Se", "1g", 0.5, 0, 0.5], ["S", "1e", 0.5, 0.5, 0]], "relaxed_in": "r²SCAN+rVV10", "before_relaxation": {"source": "a calculated one from the Alexandria database", "space_group": "P2/m", "cell": {"a": 7.18, "b": 4.212, "c": 7.262, "beta": 109.82}, "sites": [["Th", "2m", 0.2623, 0, 0.7645], ["Th", "2n", 0.2548, 0.5, 0.2406], ["As", "1a", 0, 0, 0], ["Se", "1f", 0, 0.5, 0.5], ["Se", "1g", 0.5, 0, 0.5], ["S", "1e", 0.5, 0.5, 0]]}}, "values": {"formation_energy_eV_per_atom": -1.798, "energy_above_hull_meV_per_atom": 6, "cohesive_energy_eV_per_atom": 6.42, "band_gap_eV": 0.0, "states_at_fermi_level_per_eV_per_atom": 0.59, "unenhanced_sommerfeld_coefficient_mJ_per_K2_per_mol_of_atoms": 1.39, "density_g_per_cm3": 9.69, "volume_Å3_per_atom": 25.55, "magnetic_order": "none", "formation_energy_with_spin_orbit_eV_per_atom": -1.786, "band_gap_with_spin_orbit_eV": 0.0, "states_at_fermi_level_with_spin_orbit_per_eV_per_atom": 0.59, "dimensions_of_bonding": 3, "is_polar": false, "nearest_neighbours_Å": {"Th–S": 2.86, "Th–As": 2.93, "Th–Se": 2.96}, "neighbours": {"Th1": "2 S at 2.87 Å, 1 As at 2.93 Å, 3 Se (1 at 2.96 and 2 at 3.02 Å) and 7 Th at 3.95 to 4.16 Å [ThS₂AsSe₃ octahedron]", "Th2": "1 S at 2.86 Å, 2 As at 2.93 Å and 3 Se (2 at 2.96 and 1 at 3.03 Å) [ThSAs₂Se₃ octahedron]", "As": "6 Th at 2.93 Å", "Se1": "6 Th (4 at 3.02 and 2 at 3.03 Å)", "Se2": "6 Th at 2.96 Å", "S": "6 Th (2 at 2.86 and 4 at 2.87 Å)"}, "lowest_mixture_of_other_formulas": [{"formula": "Th3AsSe2", "space_group": "C2/m", "share_of_atoms": 0.75, "formation_energy_eV_per_atom": -1.713, "structure_is_by_analogy": true}, {"formula": "ThS", "space_group": "Fm-3m", "share_of_atoms": 0.25, "formation_energy_eV_per_atom": -2.076, "structure_is_from": "the Materials Project"}], "energy_above_that_mixture_meV_per_atom": 6}, "notes_on_the_results": {"notes": ["Through its 1 As, 3 Se and 2 S, Th1 shares edges with 12 Th, and corners with 6 Th (Th–S/As/Se–Th 180°). Through its 2 As, 3 Se and 1 S, Th2 shares edges with 12 Th, and corners with 6 Th (Th–S/As/Se–Th 180°).", "No lower state came from starting with parallel or opposed spins."], "on_the_method": {"known_error": "On compounds with a large volume per atom in our tests, it missed measured formation enthalpies by 0.06 eV per atom and volumes by 1.7% on average. Its competing phases and elements may have used any of our builds. Put on one zero, their energies agreed within 0.13 meV per atom in nine of ten, but about one magnetic run in fifty ended in another state."}}, "run_times": {"relaxation_and_ground_state": ["The learned potential PET-MAD, first guess at the structure, which DFT may not use (8 atoms): 15 s on 4 vCPUs (AMD EPYC).", "Our DFT code, r²SCAN+rVV10 single point, 3 runs (8 atoms): from 13 s (144 k-points, light settings) to 23 s (48 k-points, spin-polarised) on 4 vCPUs (Intel Xeon), summing to 58 s.", "Our DFT code, r²SCAN+rVV10 single point, 9 runs: from 4 s (8 atoms, 144 k-points, spin-polarised, light settings) to 19 s (16 atoms, 72 k-points, spin-polarised, light settings) on 16 vCPUs, summing to 90 s.", "Our DFT code, r²SCAN+rVV10 relaxation (8 atoms, 200 k-points, 5 steps): 7 s on 16 vCPUs (AMD EPYC).", "Our DFT code, r²SCAN+rVV10 single point with band energies (8 atoms, 240 k-points, bands at 324 k-points): 7 s on 16 vCPUs (AMD EPYC).", "Our DFT code, r²SCAN+rVV10 single point with density of states (8 atoms, 96 k-points, 768-point k-mesh for the density of states): 14 s on 16 vCPUs (Intel Xeon).", "Our DFT code, r²SCAN+rVV10+SOC single point with density of states (8 atoms, 96 k-points, 768-point k-mesh for the density of states): 28 s on 16 vCPUs (AMD EPYC).", "Together these used 44 vCPU-minutes."]}}